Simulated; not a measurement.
{"material": "amorphous Hf₅₉Zr₄₁ oxide", "family": "amorphous high-κ oxides", "design": {"base": "Hf", "second": "Zr", "second_percent": 41, "third": null, "third_percent": 0, "fourth": null, "fourth_percent": 0, "nitrogen": 0}, "nominal_atomic_percent": {"Hf": 19.67, "O": 66.67, "Zr": 13.67}, "method": "One cell of this glass, which learned potentials quenched from the melt and DFT then relaxed. One cell's values scatter about the glass's. Springs kept the hot anions from pairing. So fast a quench leaves more disorder than a real glass has, and the composition may really crystallise or unmix. VASP then calculated the cells in r²SCAN+rVV10 at one k-point, without spin. A cell counts as relaxed if no force is over 0.15 eV/Å. A learned potential proposes how the ions follow a strain or a field, and directions in which it slides are pinned. That can leave one cell's modulus a fifth too high. The moduli are Voigt's averages, an upper bound. Neighbours are counted within 1.32 times the cation's usual distance to its three nearest anions, and their means are over the cations. The mean bond length averages each kind of bond's median. The formation energy is from the elements' crystals and molecules, whose runs had their own cutoff and k-meshes, with no correction. The electrons' responses are plain r²SCAN's. The spectrum is of independent electrons on a finer mesh, with the empty bands raised by HSE06's shift. Tauc's line is fitted where α is 30,000 to 200,000 per cm, and no gap is given where it ends well below the cells' lowest transitions. The index is at 633 nm, from ε∞ in a finite field, with that spectrum's dispersion.", "check_against_measurements": {"summary": "Against measurements on dense films and bulk glasses of oxides and oxynitrides, this method's mean error, and its root-mean-square error in a change, were: density 1% low and 5% (45 cases); Young's modulus 18% low and 21% (29 cases); index 1% high and 3% (34 cases); dielectric constant κ 3% low and 37% (76 cases); Tauc gap 13% low and 23% (31 cases, and 1 with no value). Over amorphous materials of all sorts, they were 1% high and 2% for 50 bond lengths, and 1% high and 13% for 53 coordination numbers. No formation energy or thermal conductivity was compared.", "properties": {"density": {"bar": "met", "least_change_taken_as_resolved": "12%"}, "Young's modulus": {"bar": "missed, with an error in a change of 21% (23% among films), against a bar of 11% and 64% for predicting no change", "least_change_taken_as_resolved": "26%"}, "refractive index": {"bar": "missed, with an error in a change of 4.1% among films, against a bar of 3.5% and 19% for predicting no change", "least_change_taken_as_resolved": "7%"}, "dielectric constant κ": {"bar": "missed, with an error in a change of 37% (45% among films), against a bar of 15% and 90% for predicting no change", "least_change_taken_as_resolved": "57%"}, "Tauc gap": {"bar": "missed, with an error in a change of 23%, against a bar of 9% and 39% for predicting no change", "least_change_taken_as_resolved": "26%"}, "mean bond length": {"bar": "missed, with an error in a change of 2.7% among films, against a bar of 2% and 22% for predicting no change", "least_change_taken_as_resolved": "4%"}, "mean coordination number": {"bar": "missed, with an error in a change of 13% (15% among films), against a bar of 10% and 69% for predicting no change", "least_change_taken_as_resolved": "17%"}}}, "known_limit": "In the comparison with measurements, five of nine films with much La or Zr had a calculated κ of 1.6 to 1.8 times the measured one, though two of LaLuO₃ had a third too little. So a rise in κ that comes from adding either may not be real.", "atoms_in_the_cell": {"Hf": 20, "O": 68, "Zr": 14}, "density_g_per_cm3": 7.68, "youngs_modulus_gpa": 145.804, "mean_coordination": 6.353, "mean_bond_length_angstrom": 2.112, "formation_energy_ev_per_atom": -3.693, "static_dielectric_constant": 19.423, "refractive_index": 2.114, "tauc_gap_ev": 5.313, "bulk_modulus_gpa": 128.265, "shear_modulus_gpa": 55.627, "electronic_dielectric_constant": 4.332, "hse06_gap_between_levels_at_gamma_ev": 5.188, "failures": [], "structure_from_the_learned_potential": {"cubic_cell_side_angstrom": 10.895, "positions_angstrom": {"Hf": [[8.357, 10.145, 5.549], [0.668, 8.761, 4.941], [5.657, 1.426, 5.309], [9.127, 7.227, 6.857], [7.398, 1.84, 2.2], [4.975, 3.189, 7.978], [7.942, 10.265, 0.117], [10.079, 1.614, 4.205], [9.37, 4.773, 2.019], [9.103, 7.755, 2.982], [2.88, 0.584, 8.515], [3.191, 6.026, 5.302], [4.868, 7.179, 0.946], [6.018, 9.779, 2.967], [9.917, 1.968, 10.396], [5.157, 9.247, 6.181], [10.473, 9.654, 8.579], [1.124, 5.881, 8.058], [2.291, 9.047, 0.016], [1.23, 6.841, 2.121]], "O": [[3.603, 4.241, 6.795], [1.765, 10.36, 1.452], [6.413, 0.221, 1.405], [4.094, 1.642, 6.871], [3.021, 7.73, 1.568], [10.004, 0.719, 8.636], [4.673, 7.461, 5.364], [5.634, 7.793, 2.747], [9.279, 1.209, 2.385], [1.9, 5.041, 1.554], [1.102, 2.241, 10.074], [8.079, 1.54, 0.188], [9.002, 8.76, 9.997], [7.2, 0.458, 3.978], [10.038, 10.404, 4.224], [2.028, 10.082, 4.539], [0.201, 5.318, 9.803], [1.951, 7.21, 4.223], [8.682, 9.148, 7.294], [3.821, 7.892, 10.001], [9.261, 3.162, 8.829], [0.013, 6.39, 6.228], [1.478, 10.035, 9.261], [8.238, 9.309, 2.073], [7.661, 3.791, 1.883], [0.147, 8.577, 2.811], [4.718, 10.504, 4.543], [10.053, 10.81, 0.211], [8.556, 6.064, 8.454], [6.574, 3.49, 9.296], [9.61, 3.55, 3.698], [6.526, 10.765, 6.427], [0.855, 1.178, 3.077], [10.694, 7.493, 8.465], [7.87, 6.206, 3.114], [5.605, 8.013, 7.851], [5.986, 2.62, 3.634], [0.346, 9.424, 6.751], [10.428, 3.558, 0.792], [9.268, 3.912, 6.373], [1.518, 1.496, 7.371], [5.644, 2.732, 1.056], [4.0, 10.041, 7.66], [10.617, 5.889, 3.455], [4.034, 2.041, 9.501], [3.298, 2.133, 1.741], [4.247, 10.487, 2.068], [2.763, 5.142, 9.334], [3.585, 2.117, 4.368], [0.858, 4.096, 7.231], [6.141, 8.686, 0.258], [5.551, 6.033, 10.232], [4.757, 5.138, 4.252], [9.971, 6.716, 1.388], [9.186, 1.136, 6.016], [1.974, 4.493, 4.714], [6.441, 2.802, 6.638], [5.083, 5.2, 1.618], [6.865, 8.759, 4.763], [6.717, 10.702, 9.516], [5.721, 5.159, 7.698], [0.479, 2.563, 5.361], [2.754, 6.781, 7.187], [0.827, 7.754, 0.139], [3.81, 10.502, 10.243], [7.616, 6.134, 5.969], [9.395, 8.153, 4.956], [8.318, 5.447, 0.147]], "Zr": [[10.382, 2.292, 7.328], [10.739, 10.544, 2.093], [9.66, 6.824, 10.212], [2.808, 0.423, 3.245], [7.784, 4.363, 7.668], [4.555, 1.102, 0.56], [2.456, 2.811, 6.009], [10.801, 4.637, 5.082], [4.391, 6.351, 8.544], [5.347, 9.341, 9.356], [1.468, 4.08, 10.734], [4.482, 3.591, 2.745], [6.322, 6.541, 4.427], [6.582, 4.452, 0.168]]}}, "structure_relaxed_by_dft": {"cubic_cell_side_angstrom": 10.867, "positions_angstrom": {"Hf": [[8.345, 10.123, 5.54], [0.662, 8.742, 4.926], [5.64, 1.427, 5.301], [9.108, 7.217, 6.842], [7.388, 1.848, 2.213], [4.965, 3.178, 7.96], [7.894, 10.243, 0.117], [10.061, 1.605, 4.194], [9.344, 4.762, 2.014], [9.082, 7.731, 2.973], [2.854, 0.584, 8.492], [3.184, 6.005, 5.29], [4.865, 7.167, 0.946], [6.004, 9.754, 2.969], [9.883, 1.964, 10.373], [5.148, 9.22, 6.157], [10.421, 9.632, 8.574], [1.118, 5.865, 8.04], [2.285, 9.028, 0.016], [1.234, 6.82, 2.126]], "O": [[3.602, 4.245, 6.777], [1.759, 10.33, 1.457], [6.407, 0.232, 1.429], [4.082, 1.633, 6.858], [3.015, 7.713, 1.559], [9.956, 0.721, 8.62], [4.657, 7.434, 5.341], [5.633, 7.769, 2.738], [9.267, 1.2, 2.365], [1.923, 5.021, 1.567], [1.095, 2.22, 10.01], [8.047, 1.554, 0.199], [8.948, 8.739, 9.97], [7.2, 0.458, 3.985], [10.014, 10.365, 4.202], [2.025, 10.062, 4.544], [0.217, 5.303, 9.786], [1.951, 7.188, 4.196], [8.63, 9.123, 7.293], [3.812, 7.873, 9.964], [9.237, 3.165, 8.813], [0.023, 6.371, 6.219], [1.462, 10.005, 9.23], [8.217, 9.288, 2.065], [7.636, 3.791, 1.89], [0.149, 8.547, 2.812], [4.701, 10.481, 4.525], [10.015, 10.773, 0.195], [8.551, 6.046, 8.435], [6.555, 3.478, 9.268], [9.578, 3.533, 3.685], [6.507, 10.737, 6.416], [0.853, 1.162, 3.07], [10.672, 7.486, 8.443], [7.856, 6.18, 3.099], [5.608, 7.995, 7.82], [5.963, 2.61, 3.63], [0.29, 9.41, 6.725], [10.42, 3.546, 0.789], [9.256, 3.896, 6.348], [1.508, 1.479, 7.334], [5.626, 2.738, 1.063], [3.979, 10.008, 7.63], [10.586, 5.882, 3.449], [4.018, 2.039, 9.479], [3.29, 2.103, 1.71], [4.245, 10.429, 2.037], [2.773, 5.119, 9.318], [3.571, 2.112, 4.347], [0.881, 4.076, 7.213], [6.128, 8.682, 0.252], [5.553, 6.03, 10.203], [4.742, 5.114, 4.241], [9.955, 6.7, 1.391], [9.179, 1.119, 6.006], [1.971, 4.478, 4.69], [6.431, 2.802, 6.607], [5.072, 5.198, 1.619], [6.844, 8.733, 4.756], [6.62, 10.747, 9.533], [5.717, 5.148, 7.68], [0.482, 2.553, 5.343], [2.74, 6.768, 7.167], [0.808, 7.749, 0.128], [3.771, 10.474, 10.209], [7.609, 6.113, 5.956], [9.367, 8.133, 4.948], [8.305, 5.43, 0.154]], "Zr": [[10.362, 2.285, 7.317], [10.699, 10.51, 2.078], [9.644, 6.804, 10.186], [2.806, 0.411, 3.221], [7.767, 4.349, 7.645], [4.578, 1.084, 0.534], [2.449, 2.806, 5.99], [10.771, 4.621, 5.066], [4.378, 6.332, 8.523], [5.313, 9.325, 9.313], [1.487, 4.045, 10.715], [4.447, 3.579, 2.732], [6.308, 6.511, 4.412], [6.563, 4.439, 0.175]]}}, "run_times": ["melt and quench on the learned potential PET-MAD-S 1.6 (with VASP's single points, to correct its pressure), 5 runs (99 to 102 atoms): 4,245 to 8,058 s each on 4 vCPUs (AMD EPYC, Intel Xeon).", "r²SCAN+rVV10 relaxation in VASP, 6 runs (99 to 102 atoms): 340 to 834 s each on 16 vCPUs (AMD EPYC, Intel Xeon).", "r²SCAN response to a field in VASP, 4 runs (102 atoms): 1,096 to 2,165 s each on 16 vCPUs (AMD EPYC, Intel Xeon).", "r²SCAN+rVV10 force constants in VASP, 4 runs (102 atoms): 559 to 1,172 s each on 16 vCPUs (AMD EPYC, Intel Xeon).", "r²SCAN+rVV10 elastic constants in VASP, 6 runs (99 to 102 atoms): 813 to 1,940 s each on 16 vCPUs (AMD EPYC, Intel Xeon).", "HSE06 levels in VASP, 4 runs (102 atoms): 239 to 443 s each on 16 vCPUs (AMD EPYC).", "r²SCAN optical spectrum in VASP, 4 runs (102 atoms): 602 to 959 s each on 16 vCPUs (AMD EPYC, Intel Xeon).", "melt and quench on the learned potential PET-MAD-S 1.6 (102 atoms): 8,757 s on 4 vCPUs (AMD EPYC)."]}